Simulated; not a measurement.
{"property": "core-level binding energies and their shifts (XPS)", "surface": "amorphous Ta₂O₅ with 4.7 OH per nm²", "species": "What this step leaves on the surface.", "step": "Later ligand exchange, on amorphous Ta₂O₅ with 4.7 OH per nm²: first Ta(NMe₂)₅ binds at O–H and loses NMe₂ as HNMe₂; and in this step the grafted group loses NMe₂ as HNMe₂ to another O–H", "equation": "O–H* + O–Ta(NMe₂)₄* → (O)₂Ta(NMe₂)₃* + HNMe₂", "notation": "A star marks what is bound to the surface. The atoms before a grafted atom count the surface's hydrogens that its ligands have taken, and it may be bonded to more. NMe₂ is dimethylamido.", "molecules": ["Ta(NMe₂)₅, pentakis(dimethylamido)tantalum (PDMAT)", "HNMe₂, dimethylamine"], "structure_from": "r²SCAN+rVV10 in our DFT code relaxed it, after a search with a learned potential. In that functional the step's energy is -0.07 eV, where a negative one is downhill. That doesn't show that the step occurs, and the product may have lower forms.", "series": ["Core levels after a step on several surfaces: first Ta(NMe₂)₅ binds at X–H and loses NMe₂ as HNMe₂; and in this step the grafted group loses NMe₂ as HNMe₂ to another X–H, changing the surface", "Core levels after a step on amorphous Ta₂O₅ with 4.7 OH per nm²: first TaL₅ binds at O–H and loses L as HL; and in this step the grafted group loses L as HL to another O–H, changing the ligand L", "Core levels after a step on amorphous Ta₂O₅ with 4.7 OH per nm²: Ta(NMe₂)₅ loses one NMe₂ after another, the first as it arrives from the gas, changing the number of ligands already lost"], "slab": "The slab was cut from a glass that the learned potential PET-MAD-S 1.6 quenched from the melt, and that r²SCAN+rVV10 relaxed to zero stress. Its lower part is held, and carries three split water molecules. That potential placed the water, and annealed the slab, and r²SCAN+rVV10 then chose among several forms. Here its cell has 66 O, 25 Ta, 28 H, 6 C and 3 N in all, on 1.27 nm², which makes 0.79 of the added species per nm². This is one patch of 1.3 nm² of one glass, whose sites differ from each other and from other patches'. The clean face is metastable, as a rearranged form of a slab of 102 atoms lies about 1.0 eV lower in r²SCAN+rVV10.", "definition": "A binding energy is the energy that takes one electron out of that atom's core shell, with the other electrons relaxed and the nuclei held, as in the main line of an X-ray photoelectron spectrum (XPS). It counts from the clean face's vacuum level, with the substrate's own lines held where they are on the clean face, as spectra are aligned in practice. A measured spectrum counts from the sample's Fermi level, and so lies several eV lower, so it's the distances between the lines here, the substrate's included, that compare with one. A shift is this line less the other, so that a positive one is a higher binding energy. Its initial-state part is the change in the depth of the shell's Kohn–Sham level without a hole, and its final-state part is the rest, which is negative where the hole is better screened. Satellites, multiplets and vibrations are left out.", "method": "Plane-wave PAW DFT in VASP 6.6.1, in r²SCAN, HSE06 and PBEsol, all on that one structure, with a cutoff of 450 eV, real-space projectors, Gaussian smearing of 0.05 eV, the Γ point, and the Coulomb kernel cut off across the vacuum. The PAW files are O, Ta_pv, H, C and N_GW. Each energy is the difference of two self-consistent total energies, with and without the hole (ΔSCF). The hole is spherical and has no spin, and the rest of the core is frozen. The runs have no spin. The electron leaves the slab. Our own classical correction turns the thin slab, with a hole in every cell, into a thick solid with one hole. It treats the hole as a charge in a layered dielectric (after Komsa and Pasquarello, Phys. Rev. Lett. 110, 095505, 2013), whose permittivity is the slab's own answer to a field in r²SCAN. With a hole the bands' fillings are held, with few or no empty bands, so VASP's warnings of too few bands and of their order are expected. The energy is minimised until a step gains under 3 meV, or for at most 16 steps (twice, if those still gain over 30), in PBEsol from the ground state's orbitals, and then in each other functional from the last one's. That aims at the state which grows out of the ground state, though where the hole pulls an empty level down, electrons can drift into it. Charges are Bader's, from critic2, and count the hole's own. They're only a rough guide to a shift, since a hole makes its atom's basin swell, and the border between two atoms of one element moves easily. So a species' gain of Bader electrons overstates what the hole draws from the slab, most of all where its atom is bonded to the surface. A bond here is a distance within about 0.4 Å of the sum of two covalent radii.", "scale": "The calculation gives only differences, so each functional is made to match one measured line of each element, which no shift depends on: Ta 4f7/2 at 21.6 eV from the Fermi level in tantalum (as given by the X-Ray Data Booklet), with HSE06 made to match r²SCAN on TaCl5 gas instead; N 1s at 405.52 eV in NH3 gas (as given by Jana and Herbert, 2023); C 1s at 290.84 eV in CH4 gas (as given by Wang and Chong, 2025); O 1s at 539.9 eV in H2O gas (as given by Ozaki et al., 2016). ", "known_errors": "Our lab check was on OH, water and small molecules on oxides, half of them on TiO₂. r²SCAN missed 14 measured shifts between two lines of one element in one sample by 0.30 eV on average, or 11% of their mean size (HSE06 by 0.31 eV and PBEsol by 0.29 eV), and by 1.1 at most, and had the right sign in 14 of the 14 of 0.2 eV or more. It missed 4 distances between lines of unlike elements by 0.34 eV on average, or 0.16% (HSE06 by 0.26 eV and PBEsol by 0.53 eV), and by 0.5 at most. That met our own marks. It had no case like this one, with such a species on this sort of substrate, so these values' errors may be larger. A transition metal's own line in a compound is less sure: r²SCAN missed 6 measured shifts of Ti, Cr, Fe and Co between gases by 0.45 eV on average, or 18% (HSE06 by 0.30 eV). The scale of Ta is set in a metallic crystal, and carries over to other materials less well. On such scales r²SCAN's binding energies of gases were off from measurements by -0.1 to +0.1 eV for Sn, -1.2 to -0.3 eV for Ti, -1.1 to -0.3 eV for Cr, +0.3 to +0.4 eV for Fe and +0.2 to +0.9 eV for Co (at most 0.3%), and no other element was tested. A distance between such a line and another element's has that error too, and shifts between like compounds should be surer. On the molecules by which we chose the PAW files, r²SCAN's shifts differed on average from those of all-electron PySCF, whose whole core relaxes, by 0.19 eV for Ta (6%; 3 molecules; 0.07 eV in the final-state part alone), 0.04 eV for N (1%; 8 molecules; 0.02 eV in the final-state part alone), 0.05 eV for C (1%; 10 molecules; 0.03 eV in the final-state part alone) and 0.03 eV for O (2%; 8 molecules; 0.05 eV in the final-state part alone). In tests on a few insulators and semiconductors, a line moved by 0.03 eV on average and 0.16 at most with the holes twice as far apart, at the same coverage (21 holes, in PBEsol); by 0.03 eV on average and 0.10 at most with a thicker slab (9 holes, in PBEsol); by 0.01 eV on average and 0.08 at most with a finer k-mesh (15 holes, in PBEsol); by 0.03 eV on average and 0.13 at most with a cutoff of 600 eV and exact projectors (9 holes, in r²SCAN). Between our thin slabs of one compound, the distance of the substrate's own lines from each other varies by up to about 0.4 eV (0.7 in SrTiO₃). No shift of a surface species from a free molecule was checked against measurements, and such a one also has the error of the face's vacuum level. The lines are for this coverage, and include the field of the species in the other cells. In three PBEsol tests outside metals, a quarter of the coverage moved a line by 0.14 to 0.37 eV, or 14 to 27% of the species' change to the vacuum level. A line also depends on its structure: bonds 0.02 Å shorter moved one molecule's Hf 4f by 0.22 eV.", "substrate": {"about": "Its own lines are of a hole on one atom near the clean slab's middle, which is only 6 Å under its outermost atoms, moved by their initial-state shifts to the mean of that element's atoms there.", "binding_energy_eV": {"Ta 4f7/2": {"r²SCAN": 31.09, "HSE06": 31.19, "PBEsol": 30.48}, "O 1s": {"r²SCAN": 535.23, "HSE06": 535.32, "PBEsol": 535.34}}, "standard_deviation_of_those_atoms'_levels_in_r²SCAN_eV": {"Ta": 0.24, "O": 0.39}, "electronic_permittivity_in_the_slab's_middle_in_r²SCAN": 4.7, "change_of_the_vacuum_level_from_the_clean_face's_in_r²SCAN_eV": -0.85}, "lines": [{"line": "Ta 4f7/2", "atom": "Ta1", "which_is": "Ta in C6H18N3Ta, bonded to 3 N, and to 2 O of the surface", "atoms_like_it_with_itself": 1, "bond_lengths_ang": {"N": [1.94, 1.96, 1.97], "surface O": [1.94, 2.25]}, "height_over_the_clean_face's_outermost_heavy_atom_ang": 0.0, "binding_energy_eV": {"r²SCAN": 30.28, "HSE06": 30.29, "PBEsol": 29.74}, "shifts": [{"from": "the substrate's own line", "eV": {"r²SCAN": -0.8, "HSE06": -0.9, "PBEsol": -0.74}, "initial-state_part_in_r²SCAN_eV": -0.76, "final-state_part_in_r²SCAN_eV": -0.04}, {"from": "free Ta(NMe2)5's Ta bonded to 5 N", "eV": {"r²SCAN": 0.91, "HSE06": 0.95, "PBEsol": 0.84}, "initial-state_part_in_r²SCAN_eV": 1.59, "final-state_part_in_r²SCAN_eV": -0.68}], "in_r²SCAN": {"bader_charge_without_and_with_the_hole_e": [2.6, 2.36], "species'_gain_of_bader_electrons_with_the_hole": 0.29, "correction_for_the_hole's_images_already_included_eV": 2.8}}, {"line": "N 1s", "atom": "N2", "which_is": "N in C6H18N3Ta, bonded to 2 C and Ta", "atoms_like_it_with_itself": 3, "bond_lengths_ang": {"C": [1.46, 1.46], "Ta": [1.97]}, "height_over_the_clean_face's_outermost_heavy_atom_ang": 1.2, "binding_energy_eV": {"r²SCAN": 403.63, "HSE06": 403.74, "PBEsol": 403.72}, "shifts": [{"from": "free Ta(NMe2)5's N bonded to 2 C and Ta (the mean of 5 such atoms, at 402.88 eV in r²SCAN, which lie from 402.74 to 403.32)", "eV": {"r²SCAN": 0.75, "HSE06": 0.8, "PBEsol": 0.67}, "initial-state_part_in_r²SCAN_eV": 1.56, "final-state_part_in_r²SCAN_eV": -0.81}], "in_r²SCAN": {"bader_charge_without_and_with_the_hole_e": [-1.26, -1.17], "species'_gain_of_bader_electrons_with_the_hole": 0.16, "range_of_the_like_atoms'_initial-state_shifts_from_this_one_eV": [-0.16, 0.21], "correction_for_the_hole's_images_already_included_eV": 2.9}}, {"line": "C 1s", "atom": "C3", "which_is": "C in C6H18N3Ta, bonded to 3 H and N", "atoms_like_it_with_itself": 6, "bond_lengths_ang": {"H": [1.09, 1.1, 1.1], "N": [1.45]}, "height_over_the_clean_face's_outermost_heavy_atom_ang": 0.1, "binding_energy_eV": {"r²SCAN": 290.61, "HSE06": 290.67, "PBEsol": 290.53}, "shifts": [{"from": "free Ta(NMe2)5's C bonded to 3 H and N", "eV": {"r²SCAN": -0.06, "HSE06": -0.02, "PBEsol": -0.12}, "initial-state_part_in_r²SCAN_eV": 0.81, "final-state_part_in_r²SCAN_eV": -0.87}], "in_r²SCAN": {"bader_charge_without_and_with_the_hole_e": [0.34, -0.72], "species'_gain_of_bader_electrons_with_the_hole": 0.11, "range_of_the_like_atoms'_initial-state_shifts_from_this_one_eV": [-0.16, 0.6], "correction_for_the_hole's_images_already_included_eV": 2.78}}, {"line": "O 1s", "atom": "O4", "which_is": "surface O bonded to H and Ta, and to Ta of the species", "atoms_like_it_with_itself": 1, "bond_lengths_ang": {"H": [0.96], "Ta": [2.11], "species Ta": [2.25]}, "height_over_the_clean_face's_outermost_heavy_atom_ang": 0.0, "binding_energy_eV": {"r²SCAN": 537.07, "HSE06": 537.15, "PBEsol": 537.02}, "shifts": [{"from": "the substrate's own line", "eV": {"r²SCAN": 1.84, "HSE06": 1.83, "PBEsol": 1.68}, "initial-state_part_in_r²SCAN_eV": 0.75, "final-state_part_in_r²SCAN_eV": 1.09}], "in_r²SCAN": {"bader_charge_without_and_with_the_hole_e": [-1.29, -0.89], "correction_for_the_hole's_images_already_included_eV": 2.7}}, {"line": "O 1s", "atom": "O5", "which_is": "surface O bonded to 2 Ta", "atoms_like_it_with_itself": 1, "bond_lengths_ang": {"Ta": [1.93, 1.94]}, "height_over_the_clean_face's_outermost_heavy_atom_ang": -1.9, "binding_energy_eV": {"r²SCAN": 535.02, "HSE06": 535.05, "PBEsol": 535.09}, "shifts": [{"from": "the substrate's own line", "eV": {"r²SCAN": -0.21, "HSE06": -0.26, "PBEsol": -0.25}, "initial-state_part_in_r²SCAN_eV": -0.22, "final-state_part_in_r²SCAN_eV": 0.01}], "in_r²SCAN": {"bader_charge_without_and_with_the_hole_e": [-1.19, -0.73], "correction_for_the_hole's_images_already_included_eV": 2.48}}, {"line": "O 1s", "atom": "O6", "which_is": "surface O bonded to 2 Ta, and to Ta of the species", "atoms_like_it_with_itself": 1, "bond_lengths_ang": {"Ta": [2.06, 2.22], "species Ta": [1.94]}, "height_over_the_clean_face's_outermost_heavy_atom_ang": -1.9, "binding_energy_eV": {"r²SCAN": 535.69, "HSE06": 535.78, "PBEsol": 535.73}, "shifts": [{"from": "the substrate's own line", "eV": {"r²SCAN": 0.45, "HSE06": 0.46, "PBEsol": 0.39}, "initial-state_part_in_r²SCAN_eV": 0.36, "final-state_part_in_r²SCAN_eV": 0.09}], "in_r²SCAN": {"bader_charge_without_and_with_the_hole_e": [-1.26, -0.78], "correction_for_the_hole's_images_already_included_eV": 2.58}}], "agreement_of_the_functionals": {"shifts_whose_sign_they_agree_on": 6, "shifts_whose_sign_they_disagree_on": 0, "other_shifts_within_0.1_eV_of_zero_in_one_or_more": 1, "their_mean_span": "0.11 eV, or 16% of the shifts' mean size"}, "clean_face's_top_atoms'_binding_energies_in_r²SCAN_eV": ["O bonded to H and Ta, 1.2 Å deep: 535.55", "O bonded to H and Ta, 0.3 Å deep: 537.35", "Ta bonded to 5 O, 3.6 Å deep: 30.95", "O bonded to H and 2 Ta, 1.8 Å deep: 536.95", "O bonded to 2 Ta, 3.0 Å deep: 535.31", "Ta bonded to 6 O, 2.8 Å deep: 30.89", "O bonded to 3 Ta, 2.8 Å deep: 535.59"], "structure": {"about": "In Å, with z along the outward normal. The atoms with lines are numbered, and the rest of the species and the slab's nearest atoms follow.", "cell_ang": [[11.128, 0.0, 0.0], [-0.443, 11.412, 0.0], [0.0, 0.0, 25.0]], "atoms": ["Ta1 0.00 0.00 0.00", "N2 0.65 1.39 1.23", "C3 2.26 -2.13 0.08", "O4 -2.03 0.97 0.00", "O5 -3.07 -0.51 -1.87", "O6 -0.35 0.45 -1.85", "C -1.38 -2.50 0.11", "N -0.78 -1.48 0.98", "C -0.98 -1.73 2.39", "H -2.47 -2.52 0.20", "H -1.15 -2.30 -0.94", "H -0.99 -3.49 0.37", "H -2.05 -1.78 2.63", "H -0.52 -0.93 2.98", "H -0.53 -2.68 2.68", "C 2.66 -0.19 -1.27", "N 1.73 -0.85 -0.36", "H 2.28 0.78 -1.60", "H 2.84 -0.80 -2.16", "H 3.63 -0.04 -0.78", "H 3.20 -1.98 0.63", "H 1.55 -2.63 0.74", "H 2.49 -2.77 -0.78", "C -0.05 2.63 1.56", "C 2.00 1.43 1.80", "H -1.04 2.65 1.11", "H -0.15 2.73 2.64", "H 0.51 3.50 1.19", "H 2.57 2.27 1.39", "H 1.94 1.58 2.89", "H 2.53 0.51 1.60", "H -2.66 0.34 0.35", "Ta -2.40 1.29 -2.05", "Ta -4.35 -1.70 -2.73", "Ta -0.22 -0.19 -3.81", "H 0.49 -5.20 -0.36", "O 2.81 -3.66 -3.03", "O -1.75 1.00 -3.81", "O 0.19 -1.86 -3.01", "O -2.79 -3.11 -2.69", "O 0.10 -6.08 -0.39", "O -1.56 3.05 -1.62", "O -4.09 1.93 -2.49", "O -5.57 -0.23 -2.93", "O 1.27 0.76 -4.26", "O -5.04 -2.46 -1.10", "O -3.65 -1.33 -4.59", "O -0.14 -4.67 -2.80", "O 3.67 -0.35 -5.23", "O 3.84 1.96 -4.18", "H -5.42 -3.35 -1.14", "Ta 1.19 -3.35 -3.88", "Ta -1.97 -4.40 -3.63", "O 1.73 -2.24 -5.24"]}, "run_times": ["the ground state of a slab in VASP, in PBEsol and then r²SCAN and then HSE06, with its answer to a field (128 atoms): 2,221 s on 16 vCPUs (AMD EPYC).", "a core hole of a slab in VASP, in PBEsol and then r²SCAN and then HSE06, 6 runs (128 atoms): 1,012 to 1,657 s each on 16 vCPUs (AMD EPYC, Intel Xeon)."]}